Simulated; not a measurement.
{"material": "amorphous Ge₀.₆Ba₀.₄O₁.₆ on 4H-SiC", "family": "amorphous insulators on GaN and silicon carbide", "design": {"channel": "4H-SiC", "host": "Ge", "guest": "Ba", "share": 0.4, "nitrogen": 0}, "what": "one periodic stack of amorphous Ge₀.₆Ba₀.₄O₁.₆ and 4H-SiC(0001), with two interfaces", "formula": "Ba15C120Ge23H24O73Si120", "method": "Quenched from the melt with the learned potential PET-MAD, and partly relaxed in r²SCAN with the channel's inner planes held. The barriers use this stack's line-up, HSE06 edges for the channel, and dielectric-dependent PBE0 edges for the vibrating glass. The channel is two mirrored halves, whose backs are capped with hydrogen and face each other across a gap.", "check_against_measurements": {"summary": "Barriers for holes were compared with 18 photoemission values from three groups, mostly of simple oxides on GaN. A change of insulator within one group's values was 0.63 eV off, against 1.03 eV for predicting no change, but among the metal oxides alone it was hardly better than predicting no change. Barriers for electrons failed the same check (1.6 eV off, no better than no change), and oxynitrides, the interface's own dipole and the other properties are unchecked.", "properties": {"barrier for holes": {"bar": "missed, with an error in a change of 0.63 eV, where 0.5 was allowed and predicting no change gives 1.03", "least_change_taken_as_resolved": "0.65 eV"}}, "failed": {"barrier for electrons": "an error in a change of 1.63 eV, against a bar of 0.50 and 1.60 for predicting no change"}}, "known_limit": "Against 12 measured cases on GaN and SiC, ten of this method's conduction edges were within about 0.8 eV, as often high as low. MgO's was about 3 eV too low, and that of an oxide of Al and Ti 1.5 eV too high. So a change in the barrier for electrons between insulators was no better than predicting none.", "caveats": ["By our own rule, a cell is partly crystallised if its cations' strongest Bragg peak is over half a perfect crystal's. Glassy ones have 0.15 to 0.4 of it, and some lie between.", "The hybrid's gaps of these glasses can miss those of real films by about 2 eV either way. Silica's is 9.9 eV against a measured 8.9 (Afanas'ev and Stesmans, 2000), and MgO's barriers on GaN are 2.3 eV for holes and 0.1 for electrons, against a measured 1.2 and 2.8 (Supardan and colleagues, 2019)."], "quench_ps": 13.8, "partly_crystallised": false, "strongest_bragg_peak_of_the_cations": 0.174, "barriers_ev": {"electrons": 0.028, "holes": 2.893}, "r2scan_gap_at_one_k_point_ev": 1.567, "largest_force_left_ev_angstrom": 0.106, "structure_from_learned_potential": {"lattice_angstrom": [[9.228, 5.328, 0.0], [-9.228, 5.328, 0.0], [0.0, 0.0, 48.073]], "sites_fractional": [["Si", 0.0006, 0.5005, 0.5686], ["Si", 0.1635, 0.8335, 0.57], ["Si", 0.9982, 0.9937, 0.5719], ["Si", 0.1664, 0.3335, 0.5692], ["Si", 0.3328, 0.668, 0.5686], ["Si", 0.3364, 0.1659, 0.5703], ["Si", 0.4994, 0.4978, 0.5694], ["Si", 0.6632, 0.8266, 0.5704], ["Si", 0.504, 0.999, 0.5694], ["Si", 0.6617, 0.3332, 0.5702], ["Si", 0.8356, 0.6643, 0.5694], ["Si", 0.8321, 0.1707, 0.5698], ["C", 0.1661, 0.6679, 0.5563], ["C", 0.3349, 0.9986, 0.5576], ["C", 0.1653, 0.1636, 0.5587], ["C", 0.3332, 0.5003, 0.5567], ["C", 0.5004, 0.8317, 0.5565], ["C", 0.4978, 0.3321, 0.5559], ["C", 0.6674, 0.6639, 0.5569], ["C", 0.8323, 0.9994, 0.5591], ["C", 0.6658, 0.168, 0.5567], ["C", 0.8319, 0.4966, 0.557], ["C", 0.9984, 0.8327, 0.5562], ["C", 0.9999, 0.3327, 0.5564], ["Si", 0.1665, 0.6671, 0.5174], ["Si", 0.3337, 0.9998, 0.518], ["Si", 0.1662, 0.1658, 0.5183], ["Si", 0.3333, 0.5, 0.5174], ["Si", 0.5, 0.833, 0.5174], ["Si", 0.4996, 0.333, 0.5173], ["Si", 0.6668, 0.6662, 0.5177], ["Si", 0.8333, 0.9997, 0.5185], ["Si", 0.6664, 0.1671, 0.5176], ["Si", 0.8329, 0.4993, 0.5176], ["Si", 0.9996, 0.8335, 0.5175], ["Si", 0.9998, 0.3331, 0.5173], ["C", 0.1667, 0.5, 0.5047], ["C", 0.3333, 0.8333, 0.5047], ["C", 0.1667, 1.0, 0.5047], ["C", 0.3333, 0.3333, 0.5047], ["C", 0.5, 0.6667, 0.5047], ["C", 0.5, 0.1667, 0.5047], ["C", 0.6667, 0.5, 0.5047], ["C", 0.8333, 0.8333, 0.5047], ["C", 0.6667, 1.0, 0.5047], ["C", 0.8333, 0.3333, 0.5047], ["C", 0.0, 0.6667, 0.5047], ["C", 0.0, 0.1667, 0.5047], ["Si", 0.1667, 0.5, 0.4653], ["Si", 0.3333, 0.8333, 0.4653], ["Si", 0.1667, 1.0, 0.4653], ["Si", 0.3333, 0.3333, 0.4653], ["Si", 0.5, 0.6667, 0.4653], ["Si", 0.5, 0.1667, 0.4653], ["Si", 0.6667, 0.5, 0.4653], ["Si", 0.8333, 0.8333, 0.4653], ["Si", 0.6667, 1.0, 0.4653], ["Si", 0.8333, 0.3333, 0.4653], ["Si", 0.0, 0.6667, 0.4653], ["Si", 0.0, 0.1667, 0.4653], ["C", 0.1667, 0.6667, 0.4522], ["C", 0.3333, 0.0, 0.4522], ["C", 0.1667, 0.1667, 0.4522], ["C", 0.3333, 0.5, 0.4522], ["C", 0.5, 0.8333, 0.4522], ["C", 0.5, 0.3333, 0.4522], ["C", 0.6667, 0.6667, 0.4522], ["C", 0.8333, 0.0, 0.4522], ["C", 0.6667, 0.1667, 0.4522], ["C", 0.8333, 0.5, 0.4522], ["C", 0.0, 0.8333, 0.4522], ["C", 0.0, 0.3333, 0.4522], ["Si", 0.1667, 0.6667, 0.4129], ["Si", 0.3333, 0.0, 0.4129], ["Si", 0.1667, 0.1667, 0.4129], ["Si", 0.3333, 0.5, 0.4129], ["Si", 0.5, 0.8333, 0.4129], ["Si", 0.5, 0.3333, 0.4129], ["Si", 0.6667, 0.6667, 0.4129], ["Si", 0.8333, 0.0, 0.4129], ["Si", 0.6667, 0.1667, 0.4129], ["Si", 0.8333, 0.5, 0.4129], ["Si", 0.0, 0.8333, 0.4129], ["Si", 0.0, 0.3333, 0.4129], ["C", 1.0, 0.5, 0.3999], ["C", 0.1667, 0.8333, 0.3999], ["C", 0.0, 0.0, 0.3999], ["C", 0.1667, 0.3333, 0.3999], ["C", 0.3333, 0.6667, 0.3999], ["C", 0.3333, 0.1667, 0.3999], ["C", 0.5, 0.5, 0.3999], ["C", 0.6667, 0.8333, 0.3999], ["C", 0.5, 1.0, 0.3999], ["C", 0.6667, 0.3333, 0.3999], ["C", 0.8333, 0.6667, 0.3999], ["C", 0.8333, 0.1667, 0.3999], ["Si", 1.0, 0.5, 0.3606], ["Si", 0.1667, 0.8333, 0.3606], ["Si", 0.0, 0.0, 0.3606], ["Si", 0.1667, 0.3333, 0.3606], ["Si", 0.3333, 0.6667, 0.3606], ["Si", 0.3333, 0.1667, 0.3606], ["Si", 0.5, 0.5, 0.3606], ["Si", 0.6667, 0.8333, 0.3606], ["Si", 0.5, 1.0, 0.3606], ["Si", 0.6667, 0.3333, 0.3606], ["Si", 0.8333, 0.6667, 0.3606], ["Si", 0.8333, 0.1667, 0.3606], ["C", 0.1667, 0.6667, 0.3474], ["C", 0.3333, 0.0, 0.3474], ["C", 0.1667, 0.1667, 0.3474], ["C", 0.3333, 0.5, 0.3474], ["C", 0.5, 0.8333, 0.3474], ["C", 0.5, 0.3333, 0.3474], ["C", 0.6667, 0.6667, 0.3474], ["C", 0.8333, 0.0, 0.3474], ["C", 0.6667, 0.1667, 0.3474], ["C", 0.8333, 0.5, 0.3474], ["C", 0.0, 0.8333, 0.3474], ["C", 0.0, 0.3333, 0.3474], ["H", 0.1667, 0.6667, 0.3252], ["H", 0.3333, 0.0, 0.3252], ["H", 0.1667, 0.1667, 0.3252], ["H", 0.3333, 0.5, 0.3252], ["H", 0.5, 0.8333, 0.3252], ["H", 0.5, 0.3333, 0.3252], ["H", 0.6667, 0.6667, 0.3252], ["H", 0.8333, 0.0, 0.3252], ["H", 0.6667, 0.1667, 0.3252], ["H", 0.8333, 0.5, 0.3252], ["H", 0.0, 0.8333, 0.3252], ["H", 0.0, 0.3333, 0.3252], ["Si", 0.0103, 0.5047, 0.9987], ["Si", 0.1673, 0.8375, 0.9997], ["Si", 0.0008, 0.0138, 0.9973], ["Si", 0.1702, 0.3379, 0.0008], ["Si", 0.3342, 0.67, 0.9998], ["Si", 0.3351, 0.1693, 0.0007], ["Si", 0.4998, 0.5033, 0.0018], ["Si", 0.67, 0.8362, 0.9985], ["Si", 0.4971, 0.0005, 0.9988], ["Si", 0.6692, 0.3391, 0.9997], ["Si", 0.8348, 0.6703, 0.9998], ["Si", 0.8344, 0.1722, 0.0003], ["C", 0.1691, 0.6723, 0.0132], ["C", 0.3339, 0.0023, 0.0135], ["C", 0.1691, 0.1706, 0.0129], ["C", 0.3343, 0.504, 0.0136], ["C", 0.5015, 0.8368, 0.0122], ["C", 0.5015, 0.3359, 0.0135], ["C", 0.6684, 0.6687, 0.0135], ["C", 0.8345, 0.0051, 0.0128], ["C", 0.6649, 0.1692, 0.0117], ["C", 0.8393, 0.5038, 0.0122], ["C", 0.0, 0.8411, 0.0109], ["C", 0.0028, 0.3366, 0.0135], ["Si", 0.167, 0.6677, 0.0522], ["Si", 0.3335, 1.0, 0.0524], ["Si", 0.1665, 0.1669, 0.0522], ["Si", 0.3333, 0.5007, 0.0527], ["Si", 0.5003, 0.8341, 0.0517], ["Si", 0.5003, 0.3336, 0.0526], ["Si", 0.6672, 0.6673, 0.0524], ["Si", 0.8338, 0.0007, 0.0519], ["Si", 0.666, 0.1668, 0.0518], ["Si", 0.8347, 0.5006, 0.0519], ["Si", 0.9997, 0.8352, 0.0515], ["Si", 0.0004, 0.3339, 0.0524], ["C", 0.1667, 0.5, 0.0654], ["C", 0.3333, 0.8333, 0.0654], ["C", 0.1667, 1.0, 0.0654], ["C", 0.3333, 0.3333, 0.0654], ["C", 0.5, 0.6667, 0.0654], ["C", 0.5, 0.1667, 0.0654], ["C", 0.6667, 0.5, 0.0654], ["C", 0.8333, 0.8333, 0.0654], ["C", 0.6667, 1.0, 0.0654], ["C", 0.8333, 0.3333, 0.0654], ["C", 0.0, 0.6667, 0.0654], ["C", 0.0, 0.1667, 0.0654], ["Si", 0.1667, 0.5, 0.1048], ["Si", 0.3333, 0.8333, 0.1048], ["Si", 0.1667, 1.0, 0.1048], ["Si", 0.3333, 0.3333, 0.1048], ["Si", 0.5, 0.6667, 0.1048], ["Si", 0.5, 0.1667, 0.1048], ["Si", 0.6667, 0.5, 0.1048], ["Si", 0.8333, 0.8333, 0.1048], ["Si", 0.6667, 1.0, 0.1048], ["Si", 0.8333, 0.3333, 0.1048], ["Si", 0.0, 0.6667, 0.1048], ["Si", 0.0, 0.1667, 0.1048], ["C", 0.1667, 0.6667, 0.1179], ["C", 0.3333, 0.0, 0.1179], ["C", 0.1667, 0.1667, 0.1179], ["C", 0.3333, 0.5, 0.1179], ["C", 0.5, 0.8333, 0.1179], ["C", 0.5, 0.3333, 0.1179], ["C", 0.6667, 0.6667, 0.1179], ["C", 0.8333, 0.0, 0.1179], ["C", 0.6667, 0.1667, 0.1179], ["C", 0.8333, 0.5, 0.1179], ["C", 0.0, 0.8333, 0.1179], ["C", 0.0, 0.3333, 0.1179], ["Si", 0.1667, 0.6667, 0.1571], ["Si", 0.3333, 0.0, 0.1571], ["Si", 0.1667, 0.1667, 0.1571], ["Si", 0.3333, 0.5, 0.1571], ["Si", 0.5, 0.8333, 0.1571], ["Si", 0.5, 0.3333, 0.1571], ["Si", 0.6667, 0.6667, 0.1571], ["Si", 0.8333, 0.0, 0.1571], ["Si", 0.6667, 0.1667, 0.1571], ["Si", 0.8333, 0.5, 0.1571], ["Si", 0.0, 0.8333, 0.1571], ["Si", 0.0, 0.3333, 0.1571], ["C", 1.0, 0.5, 0.1701], ["C", 0.1667, 0.8333, 0.1701], ["C", 0.0, 0.0, 0.1701], ["C", 0.1667, 0.3333, 0.1701], ["C", 0.3333, 0.6667, 0.1701], ["C", 0.3333, 0.1667, 0.1701], ["C", 0.5, 0.5, 0.1701], ["C", 0.6667, 0.8333, 0.1701], ["C", 0.5, 1.0, 0.1701], ["C", 0.6667, 0.3333, 0.1701], ["C", 0.8333, 0.6667, 0.1701], ["C", 0.8333, 0.1667, 0.1701], ["Si", 1.0, 0.5, 0.2095], ["Si", 0.1667, 0.8333, 0.2095], ["Si", 0.0, 0.0, 0.2095], ["Si", 0.1667, 0.3333, 0.2095], ["Si", 0.3333, 0.6667, 0.2095], ["Si", 0.3333, 0.1667, 0.2095], ["Si", 0.5, 0.5, 0.2095], ["Si", 0.6667, 0.8333, 0.2095], ["Si", 0.5, 1.0, 0.2095], ["Si", 0.6667, 0.3333, 0.2095], ["Si", 0.8333, 0.6667, 0.2095], ["Si", 0.8333, 0.1667, 0.2095], ["C", 0.1667, 0.6667, 0.2226], ["C", 0.3333, 0.0, 0.2226], ["C", 0.1667, 0.1667, 0.2226], ["C", 0.3333, 0.5, 0.2226], ["C", 0.5, 0.8333, 0.2226], ["C", 0.5, 0.3333, 0.2226], ["C", 0.6667, 0.6667, 0.2226], ["C", 0.8333, 0.0, 0.2226], ["C", 0.6667, 0.1667, 0.2226], ["C", 0.8333, 0.5, 0.2226], ["C", 0.0, 0.8333, 0.2226], ["C", 0.0, 0.3333, 0.2226], ["H", 0.1667, 0.6667, 0.2449], ["H", 0.3333, 0.0, 0.2449], ["H", 0.1667, 0.1667, 0.2449], ["H", 0.3333, 0.5, 0.2449], ["H", 0.5, 0.8333, 0.2449], ["H", 0.5, 0.3333, 0.2449], ["H", 0.6667, 0.6667, 0.2449], ["H", 0.8333, 0.0, 0.2449], ["H", 0.6667, 0.1667, 0.2449], ["H", 0.8333, 0.5, 0.2449], ["H", 0.0, 0.8333, 0.2449], ["H", 0.0, 0.3333, 0.2449], ["O", 0.3369, 0.1604, 0.9663], ["O", 0.1718, 0.3409, 0.9663], ["O", 0.9121, 0.2625, 0.8103], ["Ba", 0.6631, 0.1812, 0.7872], ["Ge", 0.442, 0.8481, 0.751], ["Ge", 0.6771, 0.0886, 0.6265], ["O", 0.3238, 0.3108, 0.6471], ["O", 0.3216, 0.6637, 0.6032], ["Ba", 0.3267, 0.8837, 0.6465], ["Ba", 0.8565, 0.9824, 0.7767], ["Ge", 0.9741, 0.8096, 0.625], ["O", 0.5287, 0.7518, 0.6615], ["O", 0.3296, 0.6611, 0.9661], ["O", 0.3518, 0.537, 0.9205], ["O", 0.4949, 0.487, 0.6034], ["O", 0.5331, 0.0842, 0.8338], ["O", 0.6647, 0.6956, 0.7944], ["O", 0.0151, 0.5032, 0.6029], ["O", 0.8308, 0.3164, 0.8822], ["Ge", 0.6281, 0.4087, 0.7252], ["Ge", 0.8487, 0.1672, 0.8877], ["O", 0.3851, 0.1217, 0.6849], ["O", 0.898, 0.2742, 0.6826], ["Ba", 0.0428, 0.9214, 0.8622], ["Ba", 0.7094, 0.0168, 0.7002], ["Ba", 0.8441, 0.462, 0.6493], ["O", 0.523, 0.9952, 0.6035], ["O", 0.6763, 0.832, 0.9658], ["O", 0.9495, 0.9958, 0.7131], ["O", 0.8402, 0.1881, 0.9664], ["O", 0.7016, 0.5455, 0.7502], ["Ge", 0.212, 0.6888, 0.8821], ["Ge", 0.3867, 0.0747, 0.7198], ["Ge", 0.9813, 0.1924, 0.9465], ["Ba", 0.005, 0.7188, 0.7296], ["O", 0.6409, 0.8024, 0.6036], ["O", 0.2142, 0.0198, 0.7332], ["O", 0.366, 0.671, 0.7426], ["Ge", 0.1724, 0.5088, 0.6178], ["O", 0.0394, 0.5098, 0.9653], ["Ba", 0.5362, 0.822, 0.926], ["O", 0.0083, 0.053, 0.9636], ["O", 0.3912, 0.8143, 0.8694], ["O", 0.1507, 0.8387, 0.6034], ["O", 0.4131, 0.9261, 0.7177], ["O", 0.1849, 0.5311, 0.8638], ["O", 0.0528, 0.7729, 0.6531], ["Ge", 0.4808, 0.337, 0.6221], ["O", 0.6271, 0.9528, 0.7539], ["O", 0.8517, 0.6618, 0.6031], ["O", 0.6446, 0.4945, 0.9174], ["Ge", 0.4058, 0.2954, 0.6777], ["O", 0.6355, 0.4064, 0.8029], ["O", 0.0577, 0.352, 0.9239], ["O", 0.7837, 0.4386, 0.7067], ["O", 0.0422, 0.081, 0.8176], ["Ge", 0.9113, 0.3654, 0.7135], ["Ge", 0.675, 0.8075, 0.6397], ["O", 0.0748, 0.5261, 0.7169], ["Ba", 0.3558, 0.3149, 0.919], ["O", 0.2243, 0.2498, 0.698], ["O", 0.8224, 0.6562, 0.9652], ["O", 0.1788, 0.8928, 0.8187], ["Ge", 0.208, 0.5202, 0.9412], ["Ge", 0.3207, 0.001, 0.9492], ["Ba", 0.8294, 0.4845, 0.8439], ["O", 0.47, 0.583, 0.8415], ["O", 0.0757, 0.6658, 0.7761], ["O", 0.7637, 0.0012, 0.6429], ["Ge", 0.0257, 0.226, 0.8302], ["Ge", 0.6426, 0.7243, 0.8309], ["O", 0.1556, 0.5052, 0.6526], ["O", 0.3529, 0.1739, 0.6043], ["O", 0.5071, 0.4299, 0.7037], ["O", 0.1961, 0.6634, 0.9181], ["Ba", 0.3294, 0.557, 0.695], ["O", 0.4997, 0.4964, 0.9674], ["O", 0.8277, 0.193, 0.604], ["O", 0.1739, 0.8507, 0.9655], ["O", 0.8772, 0.0834, 0.9169], ["O", 0.4753, 0.9956, 0.9641], ["O", 0.8173, 0.7791, 0.6477], ["O", 0.0574, 0.6951, 0.8729], ["O", 0.5282, 0.2254, 0.7381], ["Ge", 0.2956, 0.5538, 0.8358], ["O", 0.6446, 0.3364, 0.604], ["O", 0.676, 0.0098, 0.8798], ["O", 0.4145, 0.4245, 0.7723], ["O", 0.7839, 0.7232, 0.8476], ["Ba", 0.1507, 0.4492, 0.7688], ["O", 0.3123, 0.0281, 0.9147], ["Ge", 0.1203, 0.1227, 0.7247], ["Ge", 0.5493, 0.9579, 0.8524], ["Ba", 0.0449, 0.1783, 0.6518], ["O", 0.1631, 0.3488, 0.6036], ["O", 0.5697, 0.3691, 0.6545], ["Ba", 0.2991, 0.1713, 0.7967], ["O", 0.6292, 0.8832, 0.8283], ["O", 0.6062, 0.129, 0.6539], ["O", 0.9944, 0.9734, 0.6064], ["O", 0.2869, 0.6687, 0.8101], ["O", 0.6683, 0.3582, 0.9654], ["O", 0.8516, 0.254, 0.7421], ["O", 0.116, 0.1867, 0.7574], ["Ba", 0.908, 0.5089, 0.9216], ["Ge", 0.6569, 0.5122, 0.9525], ["O", 0.2072, 0.3733, 0.8223], ["Ge", 0.5916, 0.5132, 0.7823], ["Ge", 0.2132, 0.7833, 0.7982], ["O", 0.9882, 0.1753, 0.8654], ["O", 0.3621, 0.912, 0.7755]]}, "structure_after_r2scan": {"lattice_angstrom": [[9.228, 5.328, 0.0], [-9.228, 5.328, 0.0], [0.0, 0.0, 48.073]], "sites_fractional": [["Si", 0.9998, 0.499, 0.5687], ["Si", 0.163, 0.8319, 0.5701], ["Si", 0.9975, 0.9921, 0.5718], ["Si", 0.1659, 0.3324, 0.5693], ["Si", 0.3326, 0.667, 0.5687], ["Si", 0.3352, 0.1645, 0.5705], ["Si", 0.4992, 0.497, 0.5698], ["Si", 0.6627, 0.8252, 0.5703], ["Si", 0.5033, 0.9977, 0.5695], ["Si", 0.6614, 0.3319, 0.5703], ["Si", 0.8352, 0.6628, 0.5695], ["Si", 0.8318, 0.1691, 0.5701], ["C", 0.1658, 0.6668, 0.5564], ["C", 0.3343, 0.9975, 0.5579], ["C", 0.1647, 0.1627, 0.5588], ["C", 0.3332, 0.4993, 0.5569], ["C", 0.5, 0.8308, 0.5566], ["C", 0.4972, 0.3312, 0.5562], ["C", 0.6672, 0.6628, 0.5571], ["C", 0.8318, 0.9983, 0.5592], ["C", 0.6656, 0.1668, 0.557], ["C", 0.8314, 0.4953, 0.557], ["C", 0.9981, 0.8314, 0.5563], ["C", 0.9993, 0.3314, 0.5565], ["Si", 0.1664, 0.667, 0.5174], ["Si", 0.3336, 0.9996, 0.518], ["Si", 0.1661, 0.1656, 0.5183], ["Si", 0.3335, 0.4999, 0.5176], ["Si", 0.4998, 0.8327, 0.5175], ["Si", 0.4995, 0.3329, 0.5175], ["Si", 0.6668, 0.6658, 0.5178], ["Si", 0.8332, 0.9995, 0.5185], ["Si", 0.6664, 0.167, 0.5177], ["Si", 0.8327, 0.4989, 0.5176], ["Si", 0.9995, 0.8331, 0.5175], ["Si", 0.9996, 0.3327, 0.5174], ["C", 0.1667, 0.5, 0.5047], ["C", 0.3333, 0.8333, 0.5047], ["C", 0.1667, 1.0, 0.5047], ["C", 0.3333, 0.3333, 0.5047], ["C", 0.5, 0.6667, 0.5047], ["C", 0.5, 0.1667, 0.5047], ["C", 0.6667, 0.5, 0.5047], ["C", 0.8333, 0.8333, 0.5047], ["C", 0.6667, 1.0, 0.5047], ["C", 0.8333, 0.3333, 0.5047], ["C", 0.0, 0.6667, 0.5047], ["C", 0.0, 0.1667, 0.5047], ["Si", 0.1667, 0.5, 0.4653], ["Si", 0.3333, 0.8333, 0.4653], ["Si", 0.1667, 1.0, 0.4653], ["Si", 0.3333, 0.3333, 0.4653], ["Si", 0.5, 0.6667, 0.4653], ["Si", 0.5, 0.1667, 0.4653], ["Si", 0.6667, 0.5, 0.4653], ["Si", 0.8333, 0.8333, 0.4653], ["Si", 0.6667, 1.0, 0.4653], ["Si", 0.8333, 0.3333, 0.4653], ["Si", 0.0, 0.6667, 0.4653], ["Si", 0.0, 0.1667, 0.4653], ["C", 0.1667, 0.6667, 0.4522], ["C", 0.3333, 0.0, 0.4522], ["C", 0.1667, 0.1667, 0.4522], ["C", 0.3333, 0.5, 0.4522], ["C", 0.5, 0.8333, 0.4522], ["C", 0.5, 0.3333, 0.4522], ["C", 0.6667, 0.6667, 0.4522], ["C", 0.8333, 0.0, 0.4522], ["C", 0.6667, 0.1667, 0.4522], ["C", 0.8333, 0.5, 0.4522], ["C", 0.0, 0.8333, 0.4522], ["C", 0.0, 0.3333, 0.4522], ["Si", 0.1667, 0.6667, 0.4129], ["Si", 0.3333, 0.0, 0.4129], ["Si", 0.1667, 0.1667, 0.4129], ["Si", 0.3333, 0.5, 0.4129], ["Si", 0.5, 0.8333, 0.4129], ["Si", 0.5, 0.3333, 0.4129], ["Si", 0.6667, 0.6667, 0.4129], ["Si", 0.8333, 0.0, 0.4129], ["Si", 0.6667, 0.1667, 0.4129], ["Si", 0.8333, 0.5, 0.4129], ["Si", 0.0, 0.8333, 0.4129], ["Si", 0.0, 0.3333, 0.4129], ["C", 1.0, 0.5, 0.3999], ["C", 0.1667, 0.8333, 0.3999], ["C", 0.0, 0.0, 0.3999], ["C", 0.1667, 0.3333, 0.3999], ["C", 0.3333, 0.6667, 0.3999], ["C", 0.3333, 0.1667, 0.3999], ["C", 0.5, 0.5, 0.3999], ["C", 0.6667, 0.8333, 0.3999], ["C", 0.5, 1.0, 0.3999], ["C", 0.6667, 0.3333, 0.3999], ["C", 0.8333, 0.6667, 0.3999], ["C", 0.8333, 0.1667, 0.3999], ["Si", 1.0, 0.5, 0.3606], ["Si", 0.1667, 0.8333, 0.3606], ["Si", 0.0, 0.0, 0.3606], ["Si", 0.1667, 0.3333, 0.3606], ["Si", 0.3333, 0.6667, 0.3606], ["Si", 0.3333, 0.1667, 0.3606], ["Si", 0.5, 0.5, 0.3606], ["Si", 0.6667, 0.8333, 0.3606], ["Si", 0.5, 1.0, 0.3606], ["Si", 0.6667, 0.3333, 0.3606], ["Si", 0.8333, 0.6667, 0.3606], ["Si", 0.8333, 0.1667, 0.3606], ["C", 0.1667, 0.6667, 0.3474], ["C", 0.3333, 0.0, 0.3474], ["C", 0.1667, 0.1667, 0.3474], ["C", 0.3333, 0.5, 0.3474], ["C", 0.5, 0.8333, 0.3474], ["C", 0.5, 0.3333, 0.3474], ["C", 0.6667, 0.6667, 0.3474], ["C", 0.8333, 0.0, 0.3474], ["C", 0.6667, 0.1667, 0.3474], ["C", 0.8333, 0.5, 0.3474], ["C", 0.0, 0.8333, 0.3474], ["C", 0.0, 0.3333, 0.3474], ["H", 0.1667, 0.6667, 0.3252], ["H", 0.3333, 0.0, 0.3252], ["H", 0.1667, 0.1667, 0.3252], ["H", 0.3333, 0.5, 0.3252], ["H", 0.5, 0.8333, 0.3252], ["H", 0.5, 0.3333, 0.3252], ["H", 0.6667, 0.6667, 0.3252], ["H", 0.8333, 0.0, 0.3252], ["H", 0.6667, 0.1667, 0.3252], ["H", 0.8333, 0.5, 0.3252], ["H", 0.0, 0.8333, 0.3252], ["H", 0.0, 0.3333, 0.3252], ["Si", 0.0084, 0.502, 0.9992], ["Si", 0.1665, 0.8358, 0.0], ["Si", 1.0, 0.0104, 0.998], ["Si", 0.169, 0.3359, 0.0013], ["Si", 0.3326, 0.668, 0.0], ["Si", 0.3343, 0.1677, 0.001], ["Si", 0.4989, 0.502, 0.002], ["Si", 0.669, 0.8347, 0.9989], ["Si", 0.4966, 0.999, 0.9992], ["Si", 0.668, 0.3378, 1.0], ["Si", 0.8337, 0.6685, 1.0], ["Si", 0.8333, 0.1699, 0.0006], ["C", 0.1677, 0.6704, 0.0132], ["C", 0.3332, 0.0009, 0.0136], ["C", 0.1684, 0.1689, 0.0131], ["C", 0.3335, 0.5025, 0.0137], ["C", 0.5006, 0.835, 0.0122], ["C", 0.5005, 0.3347, 0.0136], ["C", 0.6677, 0.6675, 0.0136], ["C", 0.8337, 0.0034, 0.0129], ["C", 0.6645, 0.1681, 0.0118], ["C", 0.8384, 0.5023, 0.0123], ["C", 0.9993, 0.8388, 0.0111], ["C", 0.0014, 0.3345, 0.0137], ["Si", 0.1667, 0.6674, 0.0522], ["Si", 0.3334, 0.9997, 0.0525], ["Si", 0.1665, 0.1666, 0.0523], ["Si", 0.3332, 0.5004, 0.0527], ["Si", 0.5, 0.8337, 0.0518], ["Si", 0.5001, 0.3333, 0.0526], ["Si", 0.6671, 0.667, 0.0524], ["Si", 0.8337, 0.0004, 0.052], ["Si", 0.6659, 0.1666, 0.0519], ["Si", 0.8346, 0.5003, 0.0519], ["Si", 0.9994, 0.8346, 0.0516], ["Si", 0.0002, 0.3335, 0.0525], ["C", 0.1667, 0.5, 0.0654], ["C", 0.3333, 0.8333, 0.0654], ["C", 0.1667, 1.0, 0.0654], ["C", 0.3333, 0.3333, 0.0654], ["C", 0.5, 0.6667, 0.0654], ["C", 0.5, 0.1667, 0.0654], ["C", 0.6667, 0.5, 0.0654], ["C", 0.8333, 0.8333, 0.0654], ["C", 0.6667, 1.0, 0.0654], ["C", 0.8333, 0.3333, 0.0654], ["C", 0.0, 0.6667, 0.0654], ["C", 0.0, 0.1667, 0.0654], ["Si", 0.1667, 0.5, 0.1048], ["Si", 0.3333, 0.8333, 0.1048], ["Si", 0.1667, 1.0, 0.1048], ["Si", 0.3333, 0.3333, 0.1048], ["Si", 0.5, 0.6667, 0.1048], ["Si", 0.5, 0.1667, 0.1048], ["Si", 0.6667, 0.5, 0.1048], ["Si", 0.8333, 0.8333, 0.1048], ["Si", 0.6667, 1.0, 0.1048], ["Si", 0.8333, 0.3333, 0.1048], ["Si", 0.0, 0.6667, 0.1048], ["Si", 0.0, 0.1667, 0.1048], ["C", 0.1667, 0.6667, 0.1179], ["C", 0.3333, 0.0, 0.1179], ["C", 0.1667, 0.1667, 0.1179], ["C", 0.3333, 0.5, 0.1179], ["C", 0.5, 0.8333, 0.1179], ["C", 0.5, 0.3333, 0.1179], ["C", 0.6667, 0.6667, 0.1179], ["C", 0.8333, 0.0, 0.1179], ["C", 0.6667, 0.1667, 0.1179], ["C", 0.8333, 0.5, 0.1179], ["C", 0.0, 0.8333, 0.1179], ["C", 0.0, 0.3333, 0.1179], ["Si", 0.1667, 0.6667, 0.1571], ["Si", 0.3333, 0.0, 0.1571], ["Si", 0.1667, 0.1667, 0.1571], ["Si", 0.3333, 0.5, 0.1571], ["Si", 0.5, 0.8333, 0.1571], ["Si", 0.5, 0.3333, 0.1571], ["Si", 0.6667, 0.6667, 0.1571], ["Si", 0.8333, 0.0, 0.1571], ["Si", 0.6667, 0.1667, 0.1571], ["Si", 0.8333, 0.5, 0.1571], ["Si", 0.0, 0.8333, 0.1571], ["Si", 0.0, 0.3333, 0.1571], ["C", 1.0, 0.5, 0.1701], ["C", 0.1667, 0.8333, 0.1701], ["C", 0.0, 0.0, 0.1701], ["C", 0.1667, 0.3333, 0.1701], ["C", 0.3333, 0.6667, 0.1701], ["C", 0.3333, 0.1667, 0.1701], ["C", 0.5, 0.5, 0.1701], ["C", 0.6667, 0.8333, 0.1701], ["C", 0.5, 1.0, 0.1701], ["C", 0.6667, 0.3333, 0.1701], ["C", 0.8333, 0.6667, 0.1701], ["C", 0.8333, 0.1667, 0.1701], ["Si", 1.0, 0.5, 0.2095], ["Si", 0.1667, 0.8333, 0.2095], ["Si", 0.0, 0.0, 0.2095], ["Si", 0.1667, 0.3333, 0.2095], ["Si", 0.3333, 0.6667, 0.2095], ["Si", 0.3333, 0.1667, 0.2095], ["Si", 0.5, 0.5, 0.2095], ["Si", 0.6667, 0.8333, 0.2095], ["Si", 0.5, 1.0, 0.2095], ["Si", 0.6667, 0.3333, 0.2095], ["Si", 0.8333, 0.6667, 0.2095], ["Si", 0.8333, 0.1667, 0.2095], ["C", 0.1667, 0.6667, 0.2226], ["C", 0.3333, 0.0, 0.2226], ["C", 0.1667, 0.1667, 0.2226], ["C", 0.3333, 0.5, 0.2226], ["C", 0.5, 0.8333, 0.2226], ["C", 0.5, 0.3333, 0.2226], ["C", 0.6667, 0.6667, 0.2226], ["C", 0.8333, 0.0, 0.2226], ["C", 0.6667, 0.1667, 0.2226], ["C", 0.8333, 0.5, 0.2226], ["C", 0.0, 0.8333, 0.2226], ["C", 0.0, 0.3333, 0.2226], ["H", 0.1667, 0.6667, 0.2449], ["H", 0.3333, 0.0, 0.2449], ["H", 0.1667, 0.1667, 0.2449], ["H", 0.3333, 0.5, 0.2449], ["H", 0.5, 0.8333, 0.2449], ["H", 0.5, 0.3333, 0.2449], ["H", 0.6667, 0.6667, 0.2449], ["H", 0.8333, 0.0, 0.2449], ["H", 0.6667, 0.1667, 0.2449], ["H", 0.8333, 0.5, 0.2449], ["H", 0.0, 0.8333, 0.2449], ["H", 0.0, 0.3333, 0.2449], ["O", 0.3363, 0.1575, 0.9666], ["O", 0.1694, 0.3376, 0.9668], ["O", 0.9031, 0.2543, 0.8127], ["Ba", 0.6581, 0.1521, 0.7871], ["Ge", 0.4415, 0.8251, 0.7502], ["Ge", 0.6761, 0.0823, 0.6265], ["O", 0.3232, 0.3107, 0.6481], ["O", 0.3212, 0.6626, 0.6034], ["Ba", 0.3259, 0.8717, 0.6458], ["Ba", 0.8487, 0.9327, 0.7743], ["Ge", 0.9763, 0.8063, 0.6247], ["O", 0.5309, 0.7416, 0.662], ["O", 0.3235, 0.6557, 0.9663], ["O", 0.3431, 0.5283, 0.9214], ["O", 0.4957, 0.486, 0.6041], ["O", 0.529, 0.0573, 0.8339], ["O", 0.6533, 0.6614, 0.7945], ["O", 0.0141, 0.5007, 0.603], ["O", 0.8136, 0.28, 0.8823], ["Ge", 0.627, 0.3871, 0.7244], ["Ge", 0.8359, 0.1334, 0.8871], ["O", 0.3773, 0.1012, 0.6844], ["O", 0.9007, 0.2593, 0.6815], ["Ba", 0.0283, 0.8887, 0.8619], ["Ba", 0.7101, 0.0021, 0.6996], ["Ba", 0.8408, 0.4545, 0.6483], ["O", 0.5211, 0.9933, 0.6038], ["O", 0.675, 0.8308, 0.9662], ["O", 0.943, 0.9568, 0.717], ["O", 0.8372, 0.182, 0.9664], ["O", 0.6951, 0.5168, 0.7507], ["Ge", 0.1981, 0.6576, 0.882], ["Ge", 0.3854, 0.0551, 0.7192], ["Ge", 0.9736, 0.1768, 0.9466], ["Ba", 0.0045, 0.704, 0.7277], ["O", 0.6379, 0.7995, 0.6035], ["O", 0.2187, 0.0057, 0.7346], ["O", 0.3667, 0.648, 0.7421], ["Ge", 0.1718, 0.5074, 0.6176], ["O", 0.0351, 0.5018, 0.9656], ["Ba", 0.5274, 0.8081, 0.9274], ["O", 0.0073, 0.0458, 0.964], ["O", 0.3776, 0.7868, 0.8694], ["O", 0.1491, 0.8348, 0.6037], ["O", 0.4082, 0.9044, 0.7175], ["O", 0.1787, 0.4991, 0.8652], ["O", 0.0542, 0.773, 0.6536], ["Ge", 0.48, 0.3336, 0.622], ["O", 0.6274, 0.93, 0.7527], ["O", 0.8514, 0.6582, 0.6033], ["O", 0.6416, 0.4885, 0.9175], ["Ge", 0.3995, 0.2765, 0.6776], ["O", 0.6152, 0.3689, 0.8027], ["O", 0.0507, 0.3341, 0.9243], ["O", 0.7845, 0.4256, 0.7057], ["O", 0.0192, 0.0508, 0.8159], ["Ge", 0.9121, 0.3512, 0.7121], ["Ge", 0.6739, 0.7991, 0.6391], ["O", 0.0756, 0.5111, 0.716], ["Ba", 0.3496, 0.3069, 0.92], ["O", 0.2126, 0.2223, 0.6977], ["O", 0.8216, 0.6542, 0.9653], ["O", 0.1753, 0.87, 0.818], ["Ge", 0.1984, 0.5073, 0.9426], ["Ge", 0.3209, 0.9982, 0.9497], ["Ba", 0.8183, 0.4478, 0.844], ["O", 0.456, 0.5482, 0.8411], ["O", 0.0774, 0.6528, 0.774], ["O", 0.76, 0.9924, 0.643], ["Ge", 0.0093, 0.1974, 0.8296], ["Ge", 0.6285, 0.6911, 0.8308], ["O", 0.1553, 0.5086, 0.6524], ["O", 0.3493, 0.1714, 0.6047], ["O", 0.4982, 0.405, 0.7047], ["O", 0.1742, 0.6394, 0.9179], ["Ba", 0.3272, 0.5396, 0.6935], ["O", 0.4993, 0.4959, 0.9675], ["O", 0.8284, 0.1891, 0.6045], ["O", 0.1734, 0.849, 0.9658], ["O", 0.8675, 0.0623, 0.9175], ["O", 0.4751, 0.9931, 0.9645], ["O", 0.8183, 0.7751, 0.6476], ["O", 0.046, 0.6628, 0.8704], ["O", 0.5325, 0.2027, 0.7366], ["Ge", 0.2816, 0.5209, 0.836], ["O", 0.6434, 0.3342, 0.6043], ["O", 0.6661, 0.9731, 0.8791], ["O", 0.402, 0.3967, 0.7714], ["O", 0.7695, 0.6916, 0.8477], ["Ba", 0.1448, 0.4263, 0.7677], ["O", 0.3133, 0.0242, 0.9152], ["Ge", 0.1152, 0.0983, 0.7252], ["Ge", 0.5367, 0.9254, 0.8522], ["Ba", 0.0431, 0.1699, 0.6492], ["O", 0.1633, 0.3474, 0.6039], ["O", 0.5639, 0.3526, 0.6547], ["Ba", 0.2862, 0.1478, 0.7969], ["O", 0.6105, 0.8469, 0.8277], ["O", 0.6085, 0.1218, 0.6546], ["O", 0.9939, 0.9705, 0.6064], ["O", 0.2655, 0.6322, 0.8105], ["O", 0.6666, 0.3573, 0.9657], ["O", 0.852, 0.2412, 0.7408], ["O", 0.106, 0.1631, 0.7575], ["Ba", 0.8833, 0.4617, 0.9232], ["Ge", 0.6563, 0.5123, 0.9525], ["O", 0.1945, 0.3402, 0.8226], ["Ge", 0.5785, 0.48, 0.7818], ["Ge", 0.2111, 0.7611, 0.7976], ["O", 0.9758, 0.143, 0.8648], ["O", 0.3687, 0.8867, 0.7766]]}, "definitions": "The barrier for holes is the channel's valence edge less the insulator's, and that for electrons is the insulator's conduction edge less the channel's. By our own rule, the glass's valence edge passes over one filled level for every 20 anions, which in oxides usually puts it 0.2 to 0.7 eV under the highest, and with nitrogen can put it further. Its conduction edge passes over up to as many empty levels that are spread over fewer than ten atoms.", "run_times": ["r²SCAN and HSE06 on the channel's crystal (8 atoms): 8 s on 16 vCPUs (Intel Xeon).", "melt, quench and vibrations of the glass with PET-MAD, 6 runs (104 atoms): 1,744 to 1,913 s each on 4 vCPUs (AMD EPYC).", "r²SCAN relaxation of the glass in the DFT code, 6 runs (104 atoms): 133 to 1,072 s each on 16 vCPUs (AMD EPYC, Intel Xeon).", "levels of the glass in the DFT code, once with HSE06 and twice with dielectric-dependent PBE0, 6 runs (104 atoms): 379 to 655 s each on 16 vCPUs (AMD EPYC, Intel Xeon).", "melt and quench of the insulator on the channel with PET-MAD, 10 runs (279 atoms): 696 to 2,069 s each on 16 vCPUs (AMD EPYC, Intel Xeon).", "r²SCAN relaxation of the stack in the DFT code, 10 runs (375 atoms): 301 to 569 s each on 16 vCPUs (AMD EPYC, Intel Xeon)."]}